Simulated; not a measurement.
{"formula": "GaAlO3", "space_group": "R32", "property": "electric field gradients and quadrupole couplings", "method": {"name": "r²SCAN", "program": "dft", "known_error": "In our tests on 74 crystals, 83 quadrupole couplings of various elements lay typically 10% from the measured ones, and within 25% four times in five, though small ones can be far off."}, "notes": ["The gradients are for atoms at rest. Vzz is the tensor's principal value of largest size. A coupling is the size of eQVzz/h, for the isotope's tabulated quadrupole moment Q (Stone, IAEA, INDC(NDS)-0833, 2021). A site's number counts its element's sites in the structure's order.", "The remaining notes are on the crystal's structure and ground state.", "The gap in r²SCAN is typically 20 to 30% too narrow, by our tests."], "structure": {"cell": {"a": 4.876, "c": 13.212}, "sites": [["Ga", "6c", 0, 0, 0.1043], ["Al", "6c", 0, 0, 0.3971], ["O", "9d", 0.3165, 0, 0], ["O", "9e", 0.7055, 0, 0.5]], "relaxed_in": "r²SCAN", "starting_structure": "an ordered model of a disordered alloy, made by putting other elements into a structure from the Materials Project or the Crystallography Open Database and relaxing it with the learned potential PET-OMat"}, "values": {"sites": {"Ga": {"Vzz_1e21_V_per_m2": 2.76, "asymmetry": 0.0, "isotope": "69Ga", "quadrupole_coupling_size_MHz": 11.4, "highest_NQR_line_MHz": 5.7}, "Al": {"Vzz_1e21_V_per_m2": 0.53, "asymmetry": 0.0, "Vzz_axis": "along c", "isotope": "27Al", "quadrupole_coupling_size_MHz": 1.89, "highest_NQR_line_MHz": 0.568}, "O1": {"Vzz_1e21_V_per_m2": -3.92, "asymmetry": 0.23, "isotope": "17O", "quadrupole_coupling_size_MHz": 2.43, "highest_NQR_line_MHz": 0.721}, "O2": {"Vzz_1e21_V_per_m2": -5.27, "asymmetry": 0.73, "isotope": "17O", "quadrupole_coupling_size_MHz": 3.26, "highest_NQR_line_MHz": 0.903}}}, "ground_state": {"method": "r²SCAN", "program": "dft", "energy_above_hull_meV_per_atom": 20, "magnetic_order": "none"}, "notes_on_the_results": {"notes": ["By Löwdin's projections, Al's p orbital along the axis of Vzz holds 0.40 electrons, and the two across it 0.41 each on average. These counts move charge from anions to cations, so they compare only between sites with like neighbours, and to about 0.03 electron. In our tests an imbalance of under 0.2 electron followed the gradient poorly."]}, "run_times": {"this_property": ["r²SCAN single point with electric field gradients (10 atoms, 432 k-points): 8 s on 4 vCPUs (Intel Xeon).", "r²SCAN single point (10 atoms, 432 k-points): 14 s on 4 vCPUs (Intel Xeon).", "Together these used 88 vCPU-seconds."]}}